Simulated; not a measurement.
{"step": "Ru(Me-amd)2(CO)2* + H* → Ru(Me-amd)(CO)2* + HMe-amd*", "abbreviations": {"HMe-amd": "N,N'-dimethylacetamidine, C4H10N2", "Me-amd": "N,N'-dimethylacetamidinate, C4H9N2"}, "face": "Ru(10-15)", "about": "Part of a network of reactions for the thermal atomic layer deposition of Ru on itself. The slab was cut from the crystal at rev-vdW-DF2's lattice (a = 2.711, c = 4.276 Å), and is 7.2 Å thick, with its lowest 50% of atoms held. It has narrow (0001) terraces, between steps of both close-packed sorts. In rev-vdW-DF2's tests of this slab with Cl, CO and an adatom, a finer k-mesh than the energies' moved an energy of adsorption by up to 0.01 eV (0.6%), a wider cell (where the site was the same) by 0.01 eV (0.6%), and more held layers by 0.13 eV (7.0%), where the percentages are of those energies' mean size.", "method": "Plane-wave PAW DFT in our DFT code. rev-vdW-DF2 made the structures and vibrations, from starts that learned potentials proposed, and r²SCAN+rVV10, optB88-vdW and RPBE are single points on those structures. optB88-vdW is close kin to rev-vdW-DF2, so their agreement shows little, and RPBE has no dispersion, so it binds large fragments too weakly. A star marks what is adsorbed. Each fragment is alone in its cell on a clean face, where a film that grows is crowded and rough. Energies are electronic, with no zero-point energy unless they say so. The slab is Ru100, with its lowest 50 atoms held, in a cell of 1.69 nm² by 25 Å, with a dipole correction. Its k-mesh is 2×2 shifted for structures and 2×2 shifted for energies, which are extrapolated from a Gaussian smearing of 0.2 eV. Each energy had a search for lower electronic states. rev-vdW-DF2's also tested for a magnet, and the other methods have spin only where it found one. Wavenumbers are with the slab held still, so by the reduced mass the stretch of a bond to one of its atoms is too low, by up to about half where that atom is much the lighter. Reactants and products are each at their lowest found, and apart, from runs that aren't among those timed here. For a metal complex that any cycle doses, a whole silane, H2, O2, O3 and N2O, that is only among the forms in which it lands from the gas. Atoms count as bonded within 1.22 times the sum of their covalent radii plus 0.1 Å, and hollows of different stacking aren't told apart.", "search": "The learned potential PET-MAD began 64 scans, and refined the lowest. Another learned potential climbed from 32 copies of the lowest tops. DFT tried 2 of the lowest paths, and a lower one may exist. Moves between sites and conformers are taken to be faster than the step. One calculator jumped between all these structures, which is the likely cause of any warning on its trajectory's energy.", "known_errors": ["Against 15 barriers of small molecules on Ru, Rh, Ir and NiAl, derived from measurements (three are those of functionals that match molecular beams, one of them RPBE), the mean absolute error was 0.41 eV (46% of the mean size) in rev-vdW-DF2, 0.50 (55%) in r²SCAN+rVV10, 0.35 (39%) in optB88-vdW and 0.16 (18%) in RPBE. On average rev-vdW-DF2 put the 7 from the gas 0.56 eV (77%) too low, the 5 splittings on the surface 0.29 eV (31%) too low and the 3 recombinations 0.28 eV (22%) too high. In rev-vdW-DF2, 29 differences between them of over 0.2 eV (0.87 on average) were 58% off, and 86% had the right sign. So rev-vdW-DF2 missed our pass mark (0.2 eV and 25%, with differences under 50% off and 85% right in sign). RPBE met it. Trends between faces are barely tested. No measured case had a halogen, a precursor or a large ligand, or was on Mo or a silicide.", "In all 26 whole reactions that were checked against tabulated enthalpies (of metal halides, carbonyls and RuO₄), all four methods put the way from the gaseous precursor to the film too far uphill, by a mean 1.6 to 1.9 eV a molecule (47% to 57% of the mean size). Their spread doesn't show this error, and how it's shared among the steps is unknown.", "A random 162 steps were searched again on PET-MAD alone, about three times as hard and from another seed. In rev-vdW-DF2 its top was over 0.1 eV lower (about 14% of a typical barrier) in 24, and that much higher in 11. Only 10 of the lower ones were converged saddles that lead to the products, and those were at most 0.5 eV lower.", "As a test of the program alone, VASP made r²SCAN+rVV10 single points on the same structures for 1099 steps of smaller fragments without spin. Its barriers differed from our DFT code's by a mean 0.004 eV (0.6% of their mean size), and by at most 0.03."], "outcome": "On the lowest proposed path DFT couldn't converge this step's saddle, so the barrier is only an estimate, which may be too high or too low. The top is no stationary point: DFT relaxed it with its reacting coordinates held where PET-MAD's path was highest, and with springs on any other bond within the adsorbate that was about to part. Its distances from the slab were held too, as a first relaxation slid away from that point or was otherwise unsound. ", "reaction_energy_eV": {"rev-vdW-DF2": -1.15, "r²SCAN+rVV10": -1.14, "optB88-vdW": -1.11, "RPBE": -1.45, "range": "0.34 eV, 28% of their mean size (0.04 eV without RPBE)", "signs": "agree"}, "in_rev-vdW-DF2": {"apart": {"Ru(Me-amd)2(CO)2*": "Ru to 2 Ru; N to 1 Ru (×3); C to 1 Ru (×3); N to 2 Ru; O to 1 Ru", "H*": "H to 2 Ru", "Ru(Me-amd)(CO)2*": "Ru to 5 Ru; N to 1 Ru (×2); C to 1 Ru (×2)", "HMe-amd*": "N to 2 Ru; C to 1 Ru; N to 1 Ru"}, "at_the_top": {"bonds_to_the_slab_Å": {"Ru1–Ru(s)": [2.8, 3.09], "N6–Ru(s)": [2.06], "C7–Ru(s)": [2.24], "N12–Ru(s)": [2.0], "N21–Ru(s)": [2.21], "N27–Ru(s)": [2.05], "C32–Ru(s)": [2.02], "O33–Ru(s)": [2.29], "H36–Ru(s)": [1.88, 1.91]}, "own_bonds_Å": {"C2–N6": 1.45, "N6–C7": 1.4, "C7–C8": 1.51, "C7–N12": 1.41, "N12–C13": 1.47, "Ru1–N21": 2.15, "C17–N21": 1.48, "N21–C22": 1.4, "C22–C23": 1.5, "C22–N27": 1.31, "N27–C28": 1.47, "Ru1–C32": 1.93, "C32–O33": 1.24, "Ru1–C34": 1.84, "C34–O35": 1.17, "Ru1–H36": 2.0}, "bader_charge_e": -1.11, "bader_charges_e": {"Ru1": 0.77, "C2": 0.33, "N6": -1.0, "C7": 0.65, "C8": 0.03, "N12": -1.0, "C13": 0.33, "C17": 0.28, "N21": -0.99, "C22": 0.94, "C23": 0.02, "N27": -1.12, "C28": 0.31, "C32": 0.58, "O33": -1.12, "C34": 0.83, "O35": -1.14}, "work_function_eV": {"clean": 4.87, "with_it": 4.0}, "d_band_centre_of_the_bonded_atoms_when_clean_eV": -1.44, "largest_move_of_a_slab_atom_Å": 0.12, "wavenumbers_cm-1": "44i 37 61 69 78 80 89 91 113 120 129 146 156 170 180 191 193 202 209 219 239 240 250 259 269 274 286 306 319 342 350 381 414 420 424 450 459 480 492 510 513 517 536 557 610 624 682 735 793 891 934 988 994 1005 1011 1051 1061 1069 1071 1073 1081 1096 1099 1099 1120 1129 1224 1256 1286 1344 1354 1368 1376 1383 1383 1388 1400 1402 1406 1414 1417 1423 1425 1430 1440 1444 1454 1486 1520 1894 2816 2847 2900 2904 2915 2923 2924 2949 2957 2961 2976 2990 3002 3004 3006 3016 3044 3080"}}, "notes": ["Ru(Me-amd)2(CO)2* is taken as it lands from the gas, with no full bond from its Ru to the slab. A form with one may be much lower, and may be the one in which it lands on another face.", "Whatever has over nine atoms other than H is in a wider cell than the rest. Each energy is taken against its own cell's clean slab.", "Past the top further bonds part, to give Ru(CO)2* + HMe-amd* + Me-amd*, so the path doesn't end at the equation's products, and any backward rate follows only from detailed balance."], "run_times": ["a search for a fragment's poses with the learned potential PET-MAD (135 atoms): 2,408 s on 16 vCPUs (AMD EPYC).", "a search for a step's saddles with the learned potential PET-MAD (136 atoms): 6,382 s on 16 vCPUs (Intel Xeon).", "rev-vdW-DF2 search for a saddle and its ends in our DFT code, with the learned potential PET-MAD choosing the steps (136 atoms): 9,737 s on 16 vCPUs (AMD EPYC).", "rev-vdW-DF2 relaxation of a slab in our DFT code (100 atoms): 60 s on 16 vCPUs (AMD EPYC).", "rev-vdW-DF2 single point on a slab in our DFT code, with a search for lower electronic states, 3 runs (100 to 136 atoms): 44 to 763 s each on 16 vCPUs (AMD EPYC).", "r²SCAN+rVV10 single point on a slab in our DFT code, with a search for lower electronic states, 2 runs (100 to 136 atoms): 226 to 455 s each on 16 vCPUs (AMD EPYC).", "optB88-vdW single point on a slab in our DFT code, with a search for lower electronic states, 2 runs (100 to 136 atoms): 54 to 78 s each on 16 vCPUs (AMD EPYC).", "RPBE single point on a slab in our DFT code, with a search for lower electronic states, 2 runs (100 to 136 atoms): 59 to 78 s each on 16 vCPUs (Intel Xeon).", "searches for saddles and their ends with a learned potential, and not DFT (136 atoms): 54 s on one shared H100.", "rev-vdW-DF2 relaxation of a held top in our DFT code, with the learned potential PET-MAD choosing the steps (136 atoms): 490 s on 16 vCPUs (AMD EPYC).", "rev-vdW-DF2 force constants of an adsorbate by finite differences in our DFT code, 6 runs (136 atoms): 1,288 to 5,063 s each on 16 vCPUs (AMD EPYC, Intel Xeon)."]}